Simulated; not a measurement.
{"formula": "Sr3Ir", "space_group": "Cmcm", "property": "optical response and colour of a metal", "method": {"name": "r²SCAN+rVV10", "program": "dft", "known_error": "In our tests on 21 metals, its reflectance near 633 nm missed the measured one by 4 percentage points in the median, but by 19 to 28 in copper, TiN and AuAl₂, and in an earlier test by 38 in VN."}, "notes": ["The spectrum is that of independent particles, without local fields or spin–orbit coupling. The free electrons' damping isn't calculated, but taken as 0.1 eV. The transitions between bands are smeared by 0.1 eV, and their lifetimes, which would smooth peaks and dips, are left out.", "A reflectance is a flat surface's at normal incidence, and the colour is that of its mirror reflection in daylight. They and ε are means over polarisations. The film is free-standing and has that mean ε, and the sunlight is AM1.5G. The sphere is far smaller than the wavelength, and a value for a range is a mean over photon energy.", "Local fields would change ε most for light polarised perpendicular to its layers.", "The lowest plasmon is taken as the first energy at which ε₁ rises through zero with an ε₂ under 2, or under 5 if that zero is sharp. The strongest peak of energy loss can lie far higher."], "structure": {"cell": {"a": 4.272, "b": 13.705, "c": 9.775}, "sites": [["Sr", "4c", 0, 0.0877, 0.25], ["Sr", "8f", 0, 0.3456, 0.071], ["Ir", "4c", 0, 0.7409, 0.25]], "relaxed_in": "r²SCAN+rVV10", "starting_structure": "a calculated one from the Open Quantum Materials Database"}, "values": {"unscreened_plasma_energy_of_free_electrons_eV": 2.59, "least_unscreened_plasma_energy_over_polarisations_eV": 2.07, "polarisation_of_plasmon_and_onset": "along a", "lowest_plasmon_eV": 6.29, "interband_onset_eV": null, "reflectance_percent": {"450 nm": 43, "550 nm": 49, "633 nm": 50, "650 nm": 51}, "permittivity_at_633_nm": {"ε1": -1.8, "ε2": 13}, "interband_ε2": {"0.5 eV": 32, "0.75 eV": 23, "1 eV": 21, "1.25 eV": 17, "1.5 eV": 15, "2 eV": 12, "3 eV": 7.3, "5 eV": 2.8}, "plasmonic_quality_−ε1/ε2_at_633_nm": 0.14, "colour_CIELAB": {"L*": 75, "a*": 0, "b*": 5, "C*": 5}, "sunlight_absorbed_by_an_opaque_piece_percent": 50, "daylight_through_a_10_nm_film_percent": 38, "width_of_hyperbolic_range_eV": 0.0, "absorption_of_a_small_sphere_in_water_um2_per_um3": {"400 to 700 nm": 27, "700 to 1350 nm": 8.0}, "mean_interband_ε2_from_800_to_2500_nm": 21}, "ground_state": {"method": "r²SCAN+rVV10", "program": "dft", "energy_above_hull_meV_per_atom": 39, "magnetic_order": "none"}, "notes_on_the_results": {"notes": ["The free electrons' plasma energy is 2.59 eV (3.0 along a, 2.6 along b and 2.1 along c). The plasmon is given for light polarised along a, where the crystal conducts best. That polarisation's ε₁ first rises through zero at 1.38 eV, but with an ε₂ of 12 that is too damped to count as a plasmon. The lowest zero that is sharp, or has little loss, is the plasmon at 6.29 eV. By axis, the lowest plasmons are: 6.29 eV (a zero at 1.38 eV is too damped) along a, 6.10 eV (a zero at 0.82 eV is too damped) along b and 6.47 eV (a zero at 0.31 eV is too damped) along c.", "Up to 8 eV, the mean ε₂ of the transitions between bands has a local peak of 2.2 at 6.7 eV. For light polarised along a, the ε₂ of the transitions between bands is already over 1 at 0.3 eV, the lowest energy that is looked at, so no onset is given. A clear window, in which it stays under 1 just above the plasmon, is looked for only where the plasmon lies under 5 eV.", "At 633 nm, by axis, ε is 1.2 + 12i along a, −4.9 + 9.9i along b and −1.6 + 17i along c. Depending on the polarisation, it reflects 43% along a, 55% along b and 53% along c, a contrast of 12 points.", "The absorption of a small sphere of it in water has no strong, clear peak between 0.5 and 5 eV, but rises to 123 μm² per μm³ by 5 eV. The sphere's plasmon needs ε₁ near −3.5 and a small ε₂.", "From 0.69 eV to 2.67 eV, ε₁ is negative for one polarisation and positive for another, and that is the widest of several such stretches. But to count as hyperbolic it has to be larger in size than ε₂ in both, and no such range is 0.05 eV wide. Within that stretch it comes nearest at 1.48 eV, where ε is 1.2 + 11i along a, −5.4 + 16i along b and 5.6 + 17i along c."]}, "run_times": {"this_property": ["r²SCAN+rVV10 single point with independent-particle optics (8 atoms, 240 k-points, 120-point k-mesh for the optics, 164 bands, k·p interpolation between the k-points): 2.0 min on 4 vCPUs (AMD EPYC)."]}}